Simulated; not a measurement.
{"formula": "Sr3AgAl3", "space_group": "C2/m", "property": "relaxed structure and formation energy", "method": {"name": "r²SCAN", "program": "dft", "known_error": "On alloys and other crystals with few anions or none in our tests, it missed measured formation enthalpies by 0.05 eV per atom and volumes by 1.5% on average. Its competing phases and elements may have used any of our builds. Put on one zero, their energies agreed within 0.13 meV per atom in nine of ten, but about one magnetic run in fifty ended in another state."}, "notes": ["A learned potential took the relaxation's first steps, and DFT finished it. No distortion of lower symmetry was looked for, except any that an order of spins or orbitals brings, so the crystal may be unstable against one.", "The hull is built from a list of measured and predicted phases of these elements, in the same method. Most of those were relaxed by a learned potential and then loosely by DFT, which in a few left the potential's cell as it was.", "In our tests the cohesive energies of 22 transition metals missed by 0.4 eV per atom on average, and a compound carries its elements' errors in proportion.", "The states at the Fermi level are averaged over about 0.1 eV.", "A label such as Sr1 counts that element's sites, in the structure's order.", "The formation energy is relative to fcc Sr (ferromagnetic in r²SCAN, unlike the real metal; the moments lower that metal by about 8 meV per Sr atom), fcc Ag and fcc Al.", "Our list of phases has no other structure of this formula, so none was compared."], "values": {"formation_energy_eV_per_atom": -0.216, "energy_above_hull_meV_per_atom": 75, "cohesive_energy_eV_per_atom": 2.93, "band_gap_eV": 0.0, "states_at_fermi_level_per_eV_per_atom": 0.7, "unenhanced_sommerfeld_coefficient_mJ_per_K2_per_mol_of_atoms": 1.65, "density_g_per_cm3": 3.61, "volume_Å3_per_atom": 29.68, "magnetic_order": "none", "dimensions_of_bonding": 3, "is_polar": false, "nearest_neighbours_Å": {"Al–Al": 2.63, "Ag–Al": 2.71, "Sr–Al": 3.34, "Sr–Ag": 3.38}, "neighbours": {"Sr1": "6 Al at 3.34 to 3.48 Å, 2 Ag at 3.69 Å and 6 Sr at 3.94 to 4.20 Å", "Sr2": "7 Al at 3.34 to 3.55 Å and 6 Sr at 3.94 to 4.20 Å", "Sr3": "4 Ag (2 at 3.38 and 2 at 3.39 Å), 7 Al at 3.38 to 3.64 Å and 4 Sr (2 at 4.03, 1 at 4.07 and 1 at 4.16 Å)", "Ag": "4 Al (1 at 2.71, 2 at 2.81 and 1 at 2.98 Å) and 6 Sr (2 at 3.38, 2 at 3.39 and 2 at 3.69 Å)", "Al1": "1 Al at 2.75 Å, 3 Ag (2 at 2.81 and 1 at 2.98 Å) and 6 Sr at 3.38 to 3.64 Å", "Al2": "1 Al at 2.63 Å, 1 Ag at 2.71 Å (Al–Al–Ag 126°) and 7 Sr at 3.34 to 3.54 Å", "Al3": "2 Al at 2.63 and 2.65 Å (124° apart) and 7 Sr at 3.34 to 3.55 Å"}, "lowest_mixture_of_other_formulas": [{"formula": "Sr7Al10", "space_group": "R-3m", "share_of_atoms": 0.607, "formation_energy_eV_per_atom": -0.29, "structure_is_by_analogy": true}, {"formula": "SrAg", "space_group": "Pnma", "share_of_atoms": 0.286, "formation_energy_eV_per_atom": -0.289, "structure_is_from": "the Materials Project"}, {"formula": "SrAl2", "space_group": "Imma", "share_of_atoms": 0.107, "formation_energy_eV_per_atom": -0.3, "structure_is_from": "the Materials Project"}], "energy_above_that_mixture_meV_per_atom": 75}, "structure": {"cell": {"a": 11.318, "b": 4.949, "c": 15.75, "beta": 109.62}, "sites": [["Sr", "4i", 0.0267, 0, 0.2674], ["Sr", "4i", 0.1812, 0, 0.5758], ["Sr", "4i", 0.3439, 0, 0.8829], ["Ag", "4i", 0.3496, 0, 0.0993], ["Al", "4i", 0.0932, 0, 0.9623], ["Al", "4i", 0.3282, 0, 0.2655], ["Al", "4i", 0.4853, 0, 0.58]], "relaxed_in": "r²SCAN", "before_relaxation": {"source": "a calculated one from the Alexandria database", "space_group": "C2/m", "cell": {"a": 11.369, "b": 4.935, "c": 15.79, "beta": 109.89}, "sites": [["Sr", "4i", 0.0255, 0, 0.2675], ["Sr", "4i", 0.1821, 0, 0.5758], ["Sr", "4i", 0.345, 0, 0.8816], ["Ag", "4i", 0.3476, 0, 0.0984], ["Al", "4i", 0.094, 0, 0.963], ["Al", "4i", 0.3252, 0, 0.2654], ["Al", "4i", 0.4847, 0, 0.58]]}}, "notes_on_the_results": {"notes": ["No moments survive from a start with parallel spins."]}, "run_times": {"relaxation_and_ground_state": ["The learned potential PET-MAD, first guess at the structure, which DFT may not use (14 atoms): 19 s on 4 vCPUs (AMD EPYC).", "r²SCAN single point (14 atoms, 25 k-points, spin-polarised): 24 s on 4 vCPUs (AMD EPYC).", "r²SCAN single point, 3 runs (14 atoms): from 7 s (98 k-points, light settings) to 12 s (240 k-points) on 16 vCPUs (AMD EPYC), summing to 29 s.", "r²SCAN relaxation (14 atoms, 120 k-points, 4 steps): 12 s on 16 vCPUs (AMD EPYC).", "r²SCAN single point with band energies (14 atoms, 120 k-points, bands at 168 k-points): 20 s on 16 vCPUs (AMD EPYC).", "Together these used 19 vCPU-minutes."]}}